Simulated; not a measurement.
{"material": "amorphous Zn₀.₈Ta₀.₂O₁.₃ on Si", "family": "amorphous insulators on silicon, germanium and other cubic channels", "design": {"channel": "Si", "host": "Zn", "guest": "Ta", "share": 0.2, "nitrogen": 0}, "what": "one periodic stack of amorphous Zn₀.₈Ta₀.₂O₁.₃ and Si(001), with two interfaces", "formula": "Ta12Zn48O94Si88", "method": "A stack is periodic, with two abrupt interfaces on Si(001), and has no native oxide, interlayer, hydrogen or fixed charge. The insulator has just enough extra anions to take the electrons of the faces' cut bonds. The insulator was melted and quenched between the faces by the learned potential PET-MAD, with every mass set to 25 u, under restraints that keep the channel whole, its back bonds free of anions, the anions apart and the film unpolarised. Then r²SCAN relaxed it for up to about eight steps at one k-point, with the channel's inner planes held, and lined up the two sides by the potentials at their atoms. The insulator's edges are medians over 6 cells of the glass alone, which PET-MAD quenched and r²SCAN relaxed. They are from PBE0 with 1/ε∞ of exact exchange, in one snapshot of PET-MAD's zero-point and 300 K vibrations. The channel's edges are HSE06's at r²SCAN's lattice, with the valence edge raised as spin–orbit coupling raises r²SCAN's. The code is our DFT code, but for the channel's lattice and spin–orbit shift and the glass's ε∞, which are VASP's.", "check_against_measurements": {"summary": "This method failed its check, against internal photoemission from one group on 12 channels and photoemission from seven groups on silicon. Between channels, a change in the insulator's conduction edge over the channel's valence edge was 0.68 eV off (root mean square), where 0.5 was allowed and predicting no change gives 0.70. A change of insulator was 0.69 eV off for electrons, against 0.64, and 0.87 for holes, against 0.92. Without silica, both were about twice as far off as predicting no change. Against internal photoemission, the conduction edges of insulators other than silica lay 0.5 eV too low on silicon, on average, and 0.5 eV too high on germanium. Barriers for holes were 0.7 eV too high on average, and Al₂O₃'s and HfO₂'s on silicon 0.9 to 2.3 eV too high. Nine of the alloy channels weren't compared, SiGe among them. The channel's gap, which the barrier for electrons subtracts, is unchecked, as are the density, the permittivity and the bonds.", "properties": {}}, "caveats": ["The potential feels no long-range field, and it sets where the ions near the interface end up, and so the interface's dipole. Melting eight pairs again in r²SCAN moved their mean barriers by up to 0.7 eV, and the standard errors leave that out.", "A stack has a gap if r²SCAN gives it over 0.3 eV at its one k-point. The others are averaged in, and the mean is unsound if they are the majority.", "By our own rule, a cell is partly crystallised if its cations' strongest Bragg peak is over half a perfect crystal's. Glassy ones have 0.15 to 0.4 of it, and some lie between.", "The hybrid's gaps of these glasses can miss those of real films by about 2 eV either way. Silica's is 9.9 eV against a measured 8.9 (Afanas'ev and Stesmans, 2000)."], "this_stack": {"electron_barrier_ev": 0.293, "hole_barrier_ev": 2.855, "r2scan_gap_at_one_k_point_ev": 0.948}, "mean_of_all_stacks": {"electron_barrier_ev": 0.044, "hole_barrier_ev": 3.104, "percent_with_a_gap": 80.0}, "partly_crystallised": false, "strongest_bragg_peak_of_the_cations": 0.228, "mean_atom_of_the_channel_faces": {"bonds_to_insulator_anions": 2.0, "bonds_to_insulator_cations": 0.0, "bonds_along_the_face": 0.0, "share_with_under_four_bonds": 0.0}, "largest_force_left_ev_angstrom": 0.096, "quench_ps": 15.6, "structure_from_learned_potential": {"lattice_angstrom": [[10.88, 0.0, 0.0], [0.0, 10.88, 0.0], [0.0, 0.0, 32.077]], "sites_fractional": [["Si", 0.008, 0.0104, 0.4237], ["Si", 0.2225, 0.2224, 0.4251], ["Si", 0.0364, 0.5121, 0.4278], ["Si", 0.226, 0.7396, 0.4206], ["Si", 0.5295, 0.0225, 0.4247], ["Si", 0.7306, 0.2409, 0.427], ["Si", 0.504, 0.5222, 0.4223], ["Si", 0.7286, 0.7108, 0.4331], ["Si", 0.1292, 0.3719, 0.3815], ["Si", 0.3779, 0.124, 0.384], ["Si", 0.1149, 0.8749, 0.3793], ["Si", 0.3748, 0.6358, 0.3796], ["Si", 0.6188, 0.3768, 0.3833], ["Si", 0.8711, 0.1296, 0.3836], ["Si", 0.6373, 0.8713, 0.3866], ["Si", 0.8754, 0.6142, 0.3879], ["Si", 0.9981, 0.251, 0.3398], ["Si", 0.2507, 0.9995, 0.34], ["Si", 0.9912, 0.7434, 0.3403], ["Si", 0.2528, 0.5008, 0.3392], ["Si", 0.4972, 0.2506, 0.3399], ["Si", 0.7519, 0.9989, 0.3407], ["Si", 0.506, 0.7581, 0.34], ["Si", 0.7509, 0.4974, 0.3412], ["Si", 0.125, 0.125, 0.2968], ["Si", 0.375, 0.375, 0.2968], ["Si", 0.125, 0.625, 0.2968], ["Si", 0.375, 0.875, 0.2968], ["Si", 0.625, 0.125, 0.2968], ["Si", 0.875, 0.375, 0.2968], ["Si", 0.625, 0.625, 0.2968], ["Si", 0.875, 0.875, 0.2968], ["Si", 0.0, 0.0, 0.2544], ["Si", 0.25, 0.25, 0.2544], ["Si", 0.0, 0.5, 0.2544], ["Si", 0.25, 0.75, 0.2544], ["Si", 0.5, 0.0, 0.2544], ["Si", 0.75, 0.25, 0.2544], ["Si", 0.5, 0.5, 0.2544], ["Si", 0.75, 0.75, 0.2544], ["Si", 0.125, 0.375, 0.212], ["Si", 0.375, 0.125, 0.212], ["Si", 0.125, 0.875, 0.212], ["Si", 0.375, 0.625, 0.212], ["Si", 0.625, 0.375, 0.212], ["Si", 0.875, 0.125, 0.212], ["Si", 0.625, 0.875, 0.212], ["Si", 0.875, 0.625, 0.212], ["Si", 0.0, 0.25, 0.1696], ["Si", 0.25, 0.0, 0.1696], ["Si", 0.0, 0.75, 0.1696], ["Si", 0.25, 0.5, 0.1696], ["Si", 0.5, 0.25, 0.1696], ["Si", 0.75, 0.0, 0.1696], ["Si", 0.5, 0.75, 0.1696], ["Si", 0.75, 0.5, 0.1696], ["Si", 0.125, 0.125, 0.1272], ["Si", 0.375, 0.375, 0.1272], ["Si", 0.125, 0.625, 0.1272], ["Si", 0.375, 0.875, 0.1272], ["Si", 0.625, 0.125, 0.1272], ["Si", 0.875, 0.375, 0.1272], ["Si", 0.625, 0.625, 0.1272], ["Si", 0.875, 0.875, 0.1272], ["Si", 0.0012, 0.9988, 0.0822], ["Si", 0.2528, 0.2487, 0.0831], ["Si", 0.0035, 0.4985, 0.0861], ["Si", 0.251, 0.7496, 0.0836], ["Si", 0.4979, 0.0046, 0.0861], ["Si", 0.7519, 0.2464, 0.0832], ["Si", 0.5023, 0.4971, 0.0827], ["Si", 0.7516, 0.7494, 0.0849], ["Si", 0.1261, 0.3756, 0.0423], ["Si", 0.3839, 0.1289, 0.0395], ["Si", 0.1337, 0.8795, 0.0388], ["Si", 0.3742, 0.6206, 0.0405], ["Si", 0.6345, 0.3771, 0.0391], ["Si", 0.8714, 0.1169, 0.0384], ["Si", 0.6248, 0.8811, 0.0461], ["Si", 0.8836, 0.6264, 0.044], ["Si", 0.9876, 0.263, 0.0012], ["Si", 0.2901, 0.9786, 0.9968], ["Si", 0.0216, 0.7337, 0.0001], ["Si", 0.2225, 0.5207, 0.9975], ["Si", 0.5305, 0.2337, 0.9963], ["Si", 0.719, 0.0085, 0.9953], ["Si", 0.4934, 0.7669, 0.0049], ["Si", 0.7913, 0.4808, 0.0], ["O", 0.7441, 0.4197, 0.6462], ["O", 0.4889, 0.1547, 0.5336], ["Zn", 0.7503, 0.0066, 0.6792], ["O", 0.5738, 0.7278, 0.7075], ["Zn", 0.4234, 0.4533, 0.9317], ["O", 0.8683, 0.5891, 0.8139], ["Zn", 0.9188, 0.0075, 0.8528], ["Zn", 0.4226, 0.0942, 0.6574], ["O", 0.5069, 0.881, 0.8933], ["O", 0.039, 0.8459, 0.7216], ["O", 0.0173, 0.3369, 0.8861], ["Zn", 0.3432, 0.8883, 0.9143], ["O", 0.6646, 0.4828, 0.7527], ["O", 0.1361, 0.6238, 0.4332], ["O", 0.6224, 0.6733, 0.8174], ["O", 0.8544, 0.5249, 0.5388], ["O", 0.3554, 0.369, 0.6246], ["Zn", 0.4712, 0.5725, 0.8362], ["Zn", 0.4962, 0.8853, 0.7255], ["O", 0.29, 0.1528, 0.6899], ["Zn", 0.2078, 0.4489, 0.7249], ["O", 0.7934, 0.7888, 0.7706], ["Zn", 0.4522, 0.5425, 0.5167], ["O", 0.5249, 0.5455, 0.8975], ["O", 0.8047, 0.112, 0.8879], ["Zn", 0.0129, 0.2424, 0.6835], ["O", 0.0522, 0.2031, 0.9609], ["O", 0.6129, 0.6154, 0.439], ["O", 0.4447, 0.7414, 0.6394], ["Ta", 0.1944, 0.678, 0.8504], ["Zn", 0.6662, 0.9893, 0.8953], ["O", 0.8213, 0.8143, 0.5545], ["Zn", 0.5891, 0.1486, 0.7252], ["O", 0.2086, 0.9933, 0.5244], ["Zn", 0.0144, 0.5929, 0.5577], ["O", 0.2731, 0.0243, 0.9481], ["O", 0.5783, 0.9129, 0.6011], ["O", 0.3821, 0.5095, 0.7303], ["O", 0.8026, 0.8427, 0.6623], ["O", 0.023, 0.2366, 0.6211], ["O", 0.8835, 0.3666, 0.9874], ["Ta", 0.8755, 0.2096, 0.7676], ["Zn", 0.901, 0.8371, 0.6095], ["Zn", 0.7117, 0.2295, 0.8578], ["Ta", 0.2325, 0.7716, 0.5224], ["O", 0.4019, 0.8454, 0.5372], ["O", 0.484, 0.2927, 0.9516], ["Zn", 0.7786, 0.7479, 0.949], ["Ta", 0.8016, 0.7385, 0.8342], ["O", 0.2406, 0.7714, 0.5859], ["Zn", 0.6621, 0.6612, 0.7554], ["O", 0.1496, 0.7723, 0.8041], ["O", 0.0601, 0.7408, 0.5247], ["Zn", 0.9065, 0.365, 0.5055], ["Zn", 0.1766, 0.1461, 0.915], ["O", 0.0672, 0.1544, 0.7342], ["O", 0.0361, 0.4517, 0.4749], ["O", 0.2343, 0.2634, 0.474], ["Zn", 0.5052, 0.1074, 0.8088], ["Ta", 0.4227, 0.279, 0.5705], ["O", 0.7648, 0.5557, 0.9575], ["Zn", 0.2405, 0.4371, 0.4892], ["Zn", 0.6395, 0.7645, 0.6478], ["O", 0.5243, 0.196, 0.621], ["Zn", 0.4995, 0.3865, 0.7488], ["O", 0.28, 0.267, 0.8853], ["O", 0.3593, 0.3958, 0.5354], ["O", 0.2873, 0.5188, 0.8548], ["Zn", 0.3814, 0.0194, 0.5098], ["Zn", 0.767, 0.4284, 0.708], ["O", 0.1178, 0.1126, 0.4353], ["O", 0.9834, 0.2182, 0.5348], ["O", 0.7548, 0.0704, 0.736], ["O", 0.7523, 0.4018, 0.8619], ["O", 0.4727, 0.965, 0.4652], ["Ta", 0.4148, 0.8544, 0.5965], ["O", 0.0514, 0.0353, 0.8942], ["Zn", 0.6562, 0.1708, 0.5073], ["Zn", 0.9488, 0.5278, 0.7616], ["O", 0.957, 0.7847, 0.9575], ["O", 0.1211, 0.6272, 0.9873], ["Zn", 0.5329, 0.8313, 0.8326], ["Zn", 0.1853, 0.0346, 0.583], ["Ta", 0.9145, 0.1375, 0.5852], ["Zn", 0.1484, 0.7221, 0.7391], ["Ta", 0.4035, 0.6411, 0.6926], ["O", 0.7842, 0.7312, 0.4797], ["O", 0.1167, 0.5611, 0.7561], ["O", 0.5824, 0.6398, 0.5324], ["Ta", 0.1837, 0.3467, 0.6183], ["O", 0.3747, 0.7337, 0.8314], ["O", 0.2387, 0.0102, 0.7751], ["O", 0.2563, 0.811, 0.4638], ["O", 0.3294, 0.9902, 0.6167], ["O", 0.1395, 0.373, 0.675], ["O", 0.7374, 0.9306, 0.9522], ["O", 0.6304, 0.1308, 0.4434], ["Ta", 0.5768, 0.3814, 0.6421], ["O", 0.937, 0.063, 0.7962], ["O", 0.5668, 0.3034, 0.6968], ["O", 0.9401, 0.3539, 0.7902], ["O", 0.9649, 0.9735, 0.4702], ["O", 0.5203, 0.941, 0.7836], ["O", 0.5545, 0.1339, 0.8651], ["O", 0.387, 0.8625, 0.9851], ["O", 0.5148, 0.5281, 0.6611], ["Ta", 0.2519, 0.1607, 0.7454], ["Zn", 0.3141, 0.8501, 0.7873], ["O", 0.4238, 0.4719, 0.4609], ["Zn", 0.644, 0.0766, 0.5981], ["O", 0.4369, 0.1815, 0.7606], ["O", 0.2618, 0.469, 0.9514], ["O", 0.7213, 0.2298, 0.7953], ["Zn", 0.5522, 0.7175, 0.9094], ["O", 0.7689, 0.2883, 0.4742], ["O", 0.7193, 0.6493, 0.6069], ["O", 0.9805, 0.6719, 0.6148], ["Zn", 0.9453, 0.1952, 0.91], ["Zn", 0.1665, 0.4221, 0.8966], ["Zn", 0.7205, 0.9541, 0.7795], ["O", 0.3433, 0.7757, 0.7307], ["O", 0.8045, 0.1037, 0.6316], ["O", 0.7587, 0.1275, 0.5536], ["Zn", 0.107, 0.1274, 0.5007], ["O", 0.5803, 0.7157, 0.9684], ["O", 0.562, 0.3863, 0.5808], ["O", 0.4885, 0.4063, 0.8114], ["O", 0.2761, 0.6102, 0.5146], ["O", 0.7129, 0.9098, 0.8392], ["O", 0.8634, 0.2802, 0.7127], ["O", 0.234, 0.3175, 0.7708], ["O", 0.1283, 0.4772, 0.587], ["O", 0.9365, 0.8238, 0.8579], ["Zn", 0.312, 0.3728, 0.8207], ["Zn", 0.706, 0.5141, 0.9033], ["O", 0.8678, 0.5873, 0.7062], ["O", 0.737, 0.6981, 0.8903], ["O", 0.2441, 0.6239, 0.6715], ["Ta", 0.7415, 0.658, 0.5486], ["Zn", 0.0408, 0.8628, 0.9096], ["Zn", 0.9186, 0.8368, 0.5025], ["Zn", 0.4378, 0.2126, 0.8983], ["Zn", 0.9395, 0.4458, 0.8482], ["Zn", 0.0533, 0.9737, 0.7603], ["O", 0.2061, 0.7886, 0.8972], ["O", 0.0639, 0.5821, 0.8677], ["O", 0.2473, 0.2098, 0.582], ["O", 0.5534, 0.0081, 0.6874], ["Zn", 0.1532, 0.6698, 0.6254], ["O", 0.6234, 0.1211, 0.9826], ["Zn", 0.883, 0.7692, 0.714], ["Zn", 0.6779, 0.4295, 0.8087], ["Zn", 0.8512, 0.5783, 0.6444], ["O", 0.0046, 0.9915, 0.5882]]}, "structure_after_r2scan": {"lattice_angstrom": [[10.88, 0.0, 0.0], [0.0, 10.88, 0.0], [0.0, 0.0, 32.077]], "sites_fractional": [["Si", 0.0047, 0.0117, 0.423], ["Si", 0.2196, 0.2229, 0.4242], ["Si", 0.0328, 0.5118, 0.4262], ["Si", 0.2226, 0.7391, 0.4202], ["Si", 0.5257, 0.0214, 0.4246], ["Si", 0.7263, 0.2406, 0.4258], ["Si", 0.502, 0.5215, 0.4215], ["Si", 0.7256, 0.7107, 0.4321], ["Si", 0.1277, 0.3722, 0.3808], ["Si", 0.3755, 0.1235, 0.3841], ["Si", 0.1127, 0.8751, 0.3794], ["Si", 0.3729, 0.6369, 0.3797], ["Si", 0.6163, 0.3766, 0.3826], ["Si", 0.8685, 0.1302, 0.3832], ["Si", 0.6349, 0.8713, 0.3869], ["Si", 0.873, 0.6153, 0.3876], ["Si", 0.9975, 0.25, 0.3393], ["Si", 0.2495, 0.9989, 0.3399], ["Si", 0.9907, 0.743, 0.3399], ["Si", 0.2524, 0.5011, 0.339], ["Si", 0.4959, 0.249, 0.3395], ["Si", 0.7501, 0.9977, 0.3405], ["Si", 0.5054, 0.7574, 0.3398], ["Si", 0.7498, 0.4972, 0.3407], ["Si", 0.125, 0.125, 0.2968], ["Si", 0.375, 0.375, 0.2968], ["Si", 0.125, 0.625, 0.2968], ["Si", 0.375, 0.875, 0.2968], ["Si", 0.625, 0.125, 0.2968], ["Si", 0.875, 0.375, 0.2968], ["Si", 0.625, 0.625, 0.2968], ["Si", 0.875, 0.875, 0.2968], ["Si", 0.0, 0.0, 0.2544], ["Si", 0.25, 0.25, 0.2544], ["Si", 0.0, 0.5, 0.2544], ["Si", 0.25, 0.75, 0.2544], ["Si", 0.5, 0.0, 0.2544], ["Si", 0.75, 0.25, 0.2544], ["Si", 0.5, 0.5, 0.2544], ["Si", 0.75, 0.75, 0.2544], ["Si", 0.125, 0.375, 0.212], ["Si", 0.375, 0.125, 0.212], ["Si", 0.125, 0.875, 0.212], ["Si", 0.375, 0.625, 0.212], ["Si", 0.625, 0.375, 0.212], ["Si", 0.875, 0.125, 0.212], ["Si", 0.625, 0.875, 0.212], ["Si", 0.875, 0.625, 0.212], ["Si", 0.0, 0.25, 0.1696], ["Si", 0.25, 0.0, 0.1696], ["Si", 0.0, 0.75, 0.1696], ["Si", 0.25, 0.5, 0.1696], ["Si", 0.5, 0.25, 0.1696], ["Si", 0.75, 0.0, 0.1696], ["Si", 0.5, 0.75, 0.1696], ["Si", 0.75, 0.5, 0.1696], ["Si", 0.125, 0.125, 0.1272], ["Si", 0.375, 0.375, 0.1272], ["Si", 0.125, 0.625, 0.1272], ["Si", 0.375, 0.875, 0.1272], ["Si", 0.625, 0.125, 0.1272], ["Si", 0.875, 0.375, 0.1272], ["Si", 0.625, 0.625, 0.1272], ["Si", 0.875, 0.875, 0.1272], ["Si", 0.0009, 0.999, 0.0821], ["Si", 0.2521, 0.2491, 0.0835], ["Si", 0.0028, 0.4989, 0.0862], ["Si", 0.2507, 0.7499, 0.0832], ["Si", 0.4979, 0.0044, 0.0863], ["Si", 0.752, 0.2458, 0.0832], ["Si", 0.5018, 0.4974, 0.0827], ["Si", 0.7507, 0.7498, 0.085], ["Si", 0.125, 0.375, 0.0425], ["Si", 0.3828, 0.1291, 0.0399], ["Si", 0.1324, 0.88, 0.038], ["Si", 0.373, 0.6197, 0.0399], ["Si", 0.6345, 0.3773, 0.0394], ["Si", 0.8709, 0.1165, 0.0379], ["Si", 0.6236, 0.8807, 0.0459], ["Si", 0.8818, 0.6264, 0.0441], ["Si", 0.9873, 0.2633, 0.0013], ["Si", 0.2904, 0.9799, 0.9966], ["Si", 0.0196, 0.7326, 0.0003], ["Si", 0.2185, 0.5203, 0.998], ["Si", 0.5295, 0.2331, 0.9976], ["Si", 0.7166, 0.0092, 0.9956], ["Si", 0.4915, 0.7672, 0.0049], ["Si", 0.7916, 0.479, 0.0003], ["O", 0.7328, 0.4187, 0.646], ["O", 0.4819, 0.1554, 0.5338], ["Zn", 0.7365, 0.0063, 0.6784], ["O", 0.5639, 0.7259, 0.7099], ["Zn", 0.4155, 0.4501, 0.9316], ["O", 0.8612, 0.5876, 0.8151], ["Zn", 0.9212, 0.0062, 0.8525], ["Zn", 0.4114, 0.0909, 0.6575], ["O", 0.5019, 0.8789, 0.893], ["O", 0.0286, 0.8442, 0.7206], ["O", 0.0177, 0.3308, 0.8841], ["Zn", 0.3402, 0.8859, 0.9153], ["O", 0.6544, 0.4765, 0.755], ["O", 0.1347, 0.6216, 0.4329], ["O", 0.6129, 0.6718, 0.8184], ["O", 0.8479, 0.5266, 0.5388], ["O", 0.3483, 0.3745, 0.6257], ["Zn", 0.4603, 0.5703, 0.8366], ["Zn", 0.4873, 0.8844, 0.7273], ["O", 0.2867, 0.1521, 0.693], ["Zn", 0.2004, 0.4395, 0.731], ["O", 0.7854, 0.7854, 0.771], ["Zn", 0.4487, 0.5398, 0.5165], ["O", 0.5179, 0.543, 0.8979], ["O", 0.8071, 0.1074, 0.8881], ["Zn", 0.0052, 0.2444, 0.6846], ["O", 0.053, 0.2048, 0.9605], ["O", 0.6117, 0.6137, 0.4383], ["O", 0.4397, 0.7426, 0.6407], ["Ta", 0.1873, 0.6751, 0.8519], ["Zn", 0.6646, 0.9851, 0.8961], ["O", 0.8135, 0.8181, 0.5541], ["Zn", 0.577, 0.1467, 0.7247], ["O", 0.2015, 0.0002, 0.5245], ["Zn", 0.0055, 0.5948, 0.5589], ["O", 0.2754, 0.0285, 0.9477], ["O", 0.5627, 0.9192, 0.5998], ["O", 0.3708, 0.507, 0.731], ["O", 0.7888, 0.8416, 0.6626], ["O", 0.0132, 0.2424, 0.6221], ["O", 0.8852, 0.3673, 0.986], ["Ta", 0.8612, 0.2055, 0.7679], ["Zn", 0.8879, 0.8388, 0.6097], ["Zn", 0.7105, 0.2269, 0.8611], ["Ta", 0.226, 0.7665, 0.5221], ["O", 0.3907, 0.8458, 0.5377], ["O", 0.4782, 0.2921, 0.9533], ["Zn", 0.7722, 0.7455, 0.9511], ["Ta", 0.7959, 0.7377, 0.836], ["O", 0.2344, 0.7643, 0.586], ["Zn", 0.6536, 0.656, 0.7571], ["O", 0.1397, 0.7587, 0.8037], ["O", 0.0529, 0.7406, 0.5248], ["Zn", 0.9, 0.3662, 0.5042], ["Zn", 0.1756, 0.1481, 0.914], ["O", 0.062, 0.1545, 0.7347], ["O", 0.0277, 0.4507, 0.4731], ["O", 0.2316, 0.2643, 0.4731], ["Zn", 0.5146, 0.1128, 0.8097], ["Ta", 0.4136, 0.2772, 0.5706], ["O", 0.7617, 0.5537, 0.9578], ["Zn", 0.241, 0.4371, 0.4869], ["Zn", 0.6283, 0.7577, 0.649], ["O", 0.5118, 0.1959, 0.6217], ["Zn", 0.4863, 0.3837, 0.7511], ["O", 0.2862, 0.2623, 0.8842], ["O", 0.3536, 0.3954, 0.5357], ["O", 0.279, 0.5185, 0.8554], ["Zn", 0.3736, 0.0173, 0.509], ["Zn", 0.7495, 0.4233, 0.7081], ["O", 0.1142, 0.1142, 0.4346], ["O", 0.9764, 0.2205, 0.5351], ["O", 0.7443, 0.0695, 0.7358], ["O", 0.7466, 0.3991, 0.8633], ["O", 0.4725, 0.9653, 0.4661], ["Ta", 0.4027, 0.8536, 0.5973], ["O", 0.0532, 0.0333, 0.8936], ["Zn", 0.6497, 0.1719, 0.5062], ["Zn", 0.9293, 0.5264, 0.7616], ["O", 0.9524, 0.7833, 0.9579], ["O", 0.1184, 0.6266, 0.9861], ["Zn", 0.5255, 0.8313, 0.8324], ["Zn", 0.1756, 0.0377, 0.583], ["Ta", 0.9057, 0.1423, 0.5859], ["Zn", 0.1359, 0.7174, 0.7382], ["Ta", 0.3937, 0.6413, 0.6941], ["O", 0.7788, 0.7316, 0.4794], ["O", 0.0959, 0.5564, 0.7533], ["O", 0.5756, 0.6411, 0.5318], ["Ta", 0.1773, 0.3513, 0.6209], ["O", 0.3664, 0.7336, 0.8322], ["O", 0.2297, 0.006, 0.7765], ["O", 0.2511, 0.8096, 0.4641], ["O", 0.3141, 0.9871, 0.6182], ["O", 0.1374, 0.3707, 0.6778], ["O", 0.7357, 0.9308, 0.9524], ["O", 0.6261, 0.1314, 0.4425], ["Ta", 0.5643, 0.3816, 0.6426], ["O", 0.9279, 0.0601, 0.7952], ["O", 0.5576, 0.3036, 0.6976], ["O", 0.9229, 0.3505, 0.7909], ["O", 0.9617, 0.9755, 0.4698], ["O", 0.5197, 0.9443, 0.7842], ["O", 0.5555, 0.1298, 0.8673], ["O", 0.3854, 0.8627, 0.984], ["O", 0.5068, 0.5295, 0.6625], ["Ta", 0.2468, 0.1578, 0.7483], ["Zn", 0.2994, 0.8446, 0.7887], ["O", 0.4229, 0.4706, 0.4606], ["Zn", 0.6338, 0.0794, 0.5965], ["O", 0.4321, 0.181, 0.7626], ["O", 0.2539, 0.4653, 0.9515], ["O", 0.7069, 0.2224, 0.7972], ["Zn", 0.5468, 0.7154, 0.9092], ["O", 0.7637, 0.2895, 0.4729], ["O", 0.71, 0.6513, 0.6058], ["O", 0.9685, 0.6745, 0.6156], ["Zn", 0.9451, 0.1916, 0.911], ["Zn", 0.1472, 0.4347, 0.9013], ["Zn", 0.7137, 0.9497, 0.7793], ["O", 0.3345, 0.7757, 0.7323], ["O", 0.7933, 0.1038, 0.6313], ["O", 0.75, 0.1353, 0.5536], ["Zn", 0.0988, 0.1297, 0.5001], ["O", 0.5786, 0.7167, 0.9679], ["O", 0.5527, 0.3852, 0.5816], ["O", 0.4783, 0.4018, 0.8134], ["O", 0.2698, 0.6063, 0.514], ["O", 0.7086, 0.9062, 0.8396], ["O", 0.8536, 0.2785, 0.7133], ["O", 0.2289, 0.3117, 0.776], ["O", 0.1206, 0.4855, 0.5911], ["O", 0.9326, 0.8228, 0.8584], ["Zn", 0.3071, 0.3529, 0.8296], ["Zn", 0.6986, 0.5122, 0.9045], ["O", 0.8485, 0.5855, 0.7063], ["O", 0.7317, 0.6962, 0.891], ["O", 0.2355, 0.6319, 0.6726], ["Ta", 0.7348, 0.6604, 0.5472], ["Zn", 0.0358, 0.8625, 0.911], ["Zn", 0.9115, 0.8396, 0.5021], ["Zn", 0.4394, 0.2017, 0.9024], ["Zn", 0.9322, 0.4431, 0.8485], ["Zn", 0.0437, 0.976, 0.7573], ["O", 0.2016, 0.7884, 0.8978], ["O", 0.0565, 0.58, 0.8716], ["O", 0.2398, 0.213, 0.5846], ["O", 0.543, 0.0056, 0.6879], ["Zn", 0.1427, 0.6654, 0.6254], ["O", 0.6224, 0.1223, 0.9817], ["Zn", 0.8711, 0.7674, 0.7143], ["Zn", 0.6644, 0.4213, 0.811], ["Zn", 0.8379, 0.5784, 0.6442], ["O", 0.9945, 0.9959, 0.5888]]}, "definitions": "The barrier for holes is the channel's valence edge less the insulator's, and that for electrons is the insulator's conduction edge less the channel's. By our own rule, the glass's valence edge passes over one filled level for every 20 anions, which in oxides usually puts it 0.2 to 0.7 eV under the highest, and with nitrogen can put it further. Its conduction edge passes over up to as many empty levels that are spread over fewer than ten atoms.", "run_times": ["r²SCAN and HSE06 on the channel's crystal in our DFT code (8 atoms): 26 s on 16 vCPUs (Intel Xeon).", "melt, quench and vibrations of the glass with PET-MAD, 6 runs (115 atoms): 2,824 to 3,117 s each on 4 vCPUs (AMD EPYC).", "r²SCAN relaxation of the glass in our DFT code, 6 runs (115 atoms): 147 to 1,244 s each on 16 vCPUs (AMD EPYC, Intel Xeon).", "levels of the glass in our DFT code, once with HSE06 and twice with dielectric-dependent PBE0, 6 runs (115 atoms): 307 to 850 s each on 16 vCPUs (AMD EPYC, Intel Xeon).", "melt and quench of the insulator on the channel with PET-MAD, 10 runs (242 atoms): 612 to 1,762 s each on 16 vCPUs (AMD EPYC, Intel Xeon).", "r²SCAN relaxation of the stack in our DFT code, 10 runs (242 atoms): 184 to 852 s each on 16 vCPUs (AMD EPYC, Intel Xeon)."]}